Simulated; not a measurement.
{"formula": "Rh6Ir2Zn", "space_group": "C2/m", "property": "optical response and colour of a metal", "method": {"name": "r²SCAN", "program": "dft", "known_error": "In our tests on 21 metals, its reflectance near 633 nm missed the measured one by 4 percentage points in the median, but by 19 to 28 in copper, TiN and AuAl₂, and in an earlier test by 38 in VN."}, "notes": ["The spectrum is that of independent particles, without local fields or spin–orbit coupling. The free electrons' damping isn't calculated, but taken as 0.1 eV. The transitions between bands are smeared by 0.1 eV, and their lifetimes, which would smooth peaks and dips, are left out.", "A reflectance is a flat surface's at normal incidence, and the colour is that of its mirror reflection in daylight. They and ε are means over polarisations. The film is free-standing and has that mean ε, and the sunlight is AM1.5G. The sphere is far smaller than the wavelength, and a value for a range is a mean over photon energy.", "The lowest plasmon is taken as the first energy at which ε₁ rises through zero with an ε₂ under 2, or under 5 if that zero is sharp."], "values": {"unscreened_plasma_energy_of_free_electrons_eV": 3.92, "least_unscreened_plasma_energy_over_polarisations_eV": 3.72, "polarisation_of_plasmon_and_onset": "none, as they are those of the mean ε", "lowest_plasmon_eV": null, "interband_onset_eV": null, "reflectance_percent": {"450 nm": 73, "550 nm": 77, "633 nm": 79, "650 nm": 79}, "permittivity_at_633_nm": {"ε1": -30, "ε2": 34}, "interband_ε2": {"0.5 eV": 237, "0.75 eV": 159, "1 eV": 113, "1.25 eV": 82, "1.5 eV": 58, "2 eV": 33, "3 eV": 17, "5 eV": 5.0}, "plasmonic_quality_−ε1/ε2_at_633_nm": 0.88, "colour_CIELAB": {"L*": 90, "a*": 0, "b*": 3, "C*": 3}, "sunlight_absorbed_by_an_opaque_piece_percent": 21, "daylight_through_a_10_nm_film_percent": 11, "width_of_hyperbolic_range_eV": 0.0, "absorption_of_a_small_sphere_in_water_um2_per_um3": {"400 to 700 nm": 7.6, "700 to 1350 nm": 1.6}, "mean_interband_ε2_from_800_to_2500_nm": 120}, "structure": {"cell": {"a": 8.493, "b": 3.806, "c": 8.076, "beta": 108.06}, "sites": [["Rh", "4i", 0.0016, 0, 0.3305], ["Rh", "4i", 0.3335, 0, 0.4444], ["Rh", "4i", 0.3344, 0, 0.1083], ["Ir", "4i", 0.3272, 0, 0.7739], ["Zn", "2a", 0, 0, 0]], "relaxed_in": "r²SCAN", "starting_structure": "a calculated one from the Alexandria database"}, "ground_state": {"method": "r²SCAN", "program": "dft", "energy_above_hull_meV_per_atom": 52, "magnetic_order": "none"}, "notes_on_the_results": {"notes": ["The free electrons' plasma energy is 3.92 eV (4.1 nearly perpendicular to the ab plane, 3.9 along b and 3.7 at 8° from a). The mean ε₁ first rises through zero at 8.84 eV, but with an ε₂ of 2.4 that is too damped to count as a plasmon. With such a loss a zero counts only if its width is under a fifth of its energy, and this one's width is 4.72 eV. The mean ε has no plasmon up to 24 eV.", "The mean ε₂ of the transitions between bands is already over 1 at 0.3 eV, the lowest energy that is looked at, so no onset is given.", "At 633 nm, depending on the polarisation, the reflectance runs from 77 to 80%, a contrast of 3 points.", "The absorption of a small sphere of it in water has no strong, clear peak between 0.5 and 5 eV, but rises to 87 μm² per μm³ by 5 eV. The sphere's plasmon needs ε₁ near −3.5 and a small ε₂."]}, "run_times": {"this_property": ["r²SCAN single point with independent-particle optics (9 atoms, 576 k-points, 288-point k-mesh for the optics, 154 bands, k·p interpolation between the k-points): 75 s on 16 vCPUs (Intel Xeon)."]}}